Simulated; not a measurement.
{"formula": "Rb3AcPu2Te6", "space_group": "C2/m", "property": "orbital make-up of the electronic states", "method": {"name": "r²SCAN+rVV10, with Löwdin's projections of the states", "program": "our DFT code", "known_error": "In our tests on 61 crystals, our DFT code and VASP agreed within 0.05 eV on a centre and 1 point on a share nine times in ten, but another choice of orbitals often changes a share by 10 to 60% of itself, and typically moves a centre by 0.1 eV, or by 0.3 for an early metal's d and 0.7 for a metal's p."}, "notes": ["Our DFT code projects the states on free atoms' orbitals, made orthogonal by Löwdin's method, and our own script averages over energy, so counts and shares are approximate.", "A shell's centre is the mean energy of the middle 80% of its filled states, over all its element's atoms, and its marks are the means around their 10% and 90% points. Its count includes its share of the bonds, so a formally empty shell has one too.", "Energies are from the valence-band top, and states are counted down to −12 eV, or −17 for Rb 4p, Ac 6d, Pu 6d, Te 5s and Te 5p. A shell may have gaps between its marks, so its centre is a mean and needn't be a level. Weight in a distant band can pull a mark far out, and the centre too.", "In reality the 5f states of Pu are much changed by spin–orbit coupling and by correlation, which are left out, so their figures are only a rough guide.", "The shares of the highest filled and the lowest empty state are means over any states that are degenerate with them. Those within 0.3 eV can differ, since a flatter band nearby can outweigh that state.", "The rest of the states lies in shells that aren't named, such as most elements' outer s, or in no orbital, as between the atoms. Most metals' empty p shells aren't projected on, so their neighbours' counts and shares take in part of that weight.", "The d shells of Ac and Pu are wide enough to take in part of the neighbours' states, so their weight in the filled states can be too high.", "The f shell of Ac is empty in the free atom, so its count is mixed in from other states, and its weight in the filled states depends much on the projection.", "These states are calculated without spin–orbit coupling, which would split Rb 4p and Te 5p.", "The remaining notes are on the crystal's structure and ground state.", "A partly filled 5f shell has several states in r²SCAN, and a calculation can end in one that is up to 0.1 eV per atom above the lowest, with another gap and another ranking of the magnetic orders.", "r²SCAN+rVV10 can choose the wrong magnetic order, or give one to a crystal that really has none."], "caution": "The crystal's structure or ground state is in some doubt; see the notes after the results.", "values": {"filled_shells": {"Rb 4p": {"electrons_per_atom": 6.0, "centre_eV": -11.45, "lower_mark_eV": -11.6, "upper_mark_eV": -11.1}, "Ac 6d": {"electrons_per_atom": 1.8, "centre_eV": null, "lower_mark_eV": null, "upper_mark_eV": -1.4}, "Ac 5f": {"electrons_per_atom": 0.4, "centre_eV": -2.75, "lower_mark_eV": -10.2, "upper_mark_eV": -0.9}, "Pu 6d": {"electrons_per_atom": 2.0, "centre_eV": null, "lower_mark_eV": null, "upper_mark_eV": -1.6}, "Pu 5f": {"electrons_per_atom": 5.3, "centre_eV": -0.94, "lower_mark_eV": -1.8, "upper_mark_eV": -0.4}, "Te 5s": {"electrons_per_atom": 1.7, "centre_eV": -10.28, "lower_mark_eV": -11.0, "upper_mark_eV": -9.9}, "Te 5p": {"electrons_per_atom": 4.7, "centre_eV": -1.92, "lower_mark_eV": -3.0, "upper_mark_eV": -1.1}}, "shares_within_0.3_eV_of_the_valence_band_top_percent": {"Te 5p": 48, "Pu 5f": 44, "Ac 5f": 2, "Pu 6d": 2, "Ac 6d": 2, "the rest": 2}, "shares_within_0.3_eV_of_the_conduction_band_bottom_percent": {"Pu 5f": 89, "Te 5p": 6, "Pu 6d": 1, "Ac 6d": 1, "the rest": 1}, "shares_of_the_highest_filled_state_percent": {"Te 5p": 66, "Pu 5f": 29, "Ac 5f": 3, "the rest": 1}, "shares_of_the_lowest_empty_state_percent": {"Pu 5f": 97, "Ac 6d": 2}, "other_spins_edge_below_the_valence_band_top_eV": 0.75, "other_spins_edge_above_the_conduction_band_bottom_eV": 1.1, "top_and_bottom_have_opposite_spins": false}, "structure": {"cell": {"a": 8.168, "b": 14.03, "c": 8.819, "beta": 107.91}, "sites": [["Rb", "2a", 0, 0, 0], ["Rb", "4g", 0, 0.3371, 0], ["Ac", "2d", 0, 0.5, 0.5], ["Pu", "4h", 0, 0.167, 0.5], ["Te", "4i", 0.2227, 0, 0.7068], ["Te", "8j", 0.2425, 0.3266, 0.7086]], "relaxed_in": "r²SCAN+rVV10", "starting_structure": "a calculated one from the Alexandria database"}, "ground_state": {"method": "r²SCAN+rVV10", "program": "our DFT code", "energy_above_hull_meV_per_atom": 4, "magnetic_order": "ferromagnetic"}, "notes_on_the_results": {"notes": ["Part of Ac 6d lies far down, among the s bands, which pull its lower mark down to −10.3 eV, and can pull its centre too, which comes out at −3.06 eV, so neither is given as a value.", "Part of Pu 6d lies far down, among the s bands, which pull its lower mark down to −10.4 eV, and can pull its centre too, which comes out at −3.42 eV, so neither is given as a value.", "The highest energy at which Rb 4p holds most of the states is −11.35 eV, and the next band begins 0.35 eV above that.", "The remaining notes are on the crystal's structure and ground state.", "The ground state's moments on plutonium are the spins alone, without the orbital moments that spin–orbit coupling brings. The real moments on plutonium, and their order, may be quite different, or they may vanish.", "The gap depends on the magnetic order: on the k-points of the final runs in r²SCAN+rVV10, an order with opposed spins at +2.7 meV per Pu has a gap about 0.4 eV wider than the given order's.", "In r²SCAN+rVV10, a gap as narrow as this crystal's is often half the real one, or less."]}, "run_times": {"this_property": ["Our DFT code, r²SCAN+rVV10 single point with density of states (12 atoms, 100 k-points, 448-point k-mesh for the density of states, spin-polarised): 8.3 min on 16 vCPUs (Intel Xeon)."]}}